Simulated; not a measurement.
{"molecule": "MoO2(acac)2", "what": "The cross section and rate for the ionisation of bis(acetylacetonato)dioxomolybdenum by electrons, with its polarisability, in the gas", "formula": "C10H14MoO6", "ligands": {"acac": "acetylacetonato"}, "about": "Each species is calculated as one molecule in vacuum, in its lowest form found. Molecules are chosen to fill series, and some have never been made.", "series": ["The ions of MoO2X2, in the gas", "The ions of MoOₙ(acac)2, in the gas", "The ions of MoO2(acac)ₙ, in the gas"], "method": {"structure": "The lowest form found of the neutral, a singlet, from starts that the learned potential OrbMol-v2 proposed. It was relaxed in ωB97X-D3(BJ), in PySCF.", "cross_section": "The binary-encounter-Bethe (BEB) model of Kim and Rudd (Phys. Rev. A 50, 3954), a formula with no fitted constant, on the binding and kinetic energies of Hartree–Fock orbitals from PySCF 2.15.1. Those are in def2-TZVP. The level with the largest share (52%) of the orbital that ωB97X-D3(BJ)'s ion lacks is moved to ωB97M-V's vertical ionisation energy, as is any that lies above that, and the others keep Hartree–Fock's energies, which are often too deep. The rates depend strongly on those levels, so they're rougher than the peak. It's the total over all the ions that a collision gives, but leaves out excitation followed by autoionisation. Orbitals of like energies are listed together. Atoms beyond Ne have that basis uncontracted, and SBKJC core potentials, after Huo and Kim (Chem. Phys. Lett. 319, 576). Ionisation from those cores is left out.", "on_G₀W₀'s_levels": "The same sum, on ωB97X-D3(BJ)'s orbitals in that basis, with their binding energies from PySCF's G₀W₀ (density-fitted, by analytic continuation), and with no level moved. Each estimates a band of the photoelectron spectrum, without spin–orbit coupling, though beyond about 20 eV a real band often breaks up into satellites. Levels that DFT puts deeper than 40 eV only keep DFT's energies, and are marked so. A level's make-up is Löwdin's, in the free atoms' orbitals.", "dipole_and_polarisability": "ωB97M-V without its VV10 term, in PySCF, with all electrons in x2c-TZVPPall and diffuse functions. The polarisability is the electronic part alone, from the dipole in small static fields."}, "checks_against_measurements": ["On 1 measured peak cross section of a transition metal's compound, BEB on Hartree–Fock's levels is off by 0.30 Å² (2.0%), but that is too few to judge. BEB on G₀W₀'s levels is off by 9.7%.", "The rates, and the cross sections away from the peak, aren't checked.", "On 23 measured first photoelectron bands of transition metals' compounds (mostly closed shells), G₀W₀ is off by a mean of 0.25 eV (2.6%) and at most 0.7 eV, which passes the limit of 5% that was set beforehand. Their deeper levels aren't checked.", "On 16 measured polarisabilities (of hydrides, halides, three metallocenes and OsO4), ωB97M-V is off by a mean of 0.31 Å³ (3.6%), which passes the limit of 6% that was set beforehand, as do its trends. It had no case like this one, so this counts as unchecked."], "vertical_ionisation_energy_eV": {"ωB97M-V": 8.81, "PBE0-D3(BJ)": 8.55, "r²SCAN-D4": 8.33, "B2GP-PLYP-D3(BJ)": 8.79}, "Hartree–Fock_orbitals_[binding_eV,kinetic_eV,electrons]": [[9.6, 38.6, 2, "moved to the ionisation energy"], [9.7, 38.8, 2], [11.8, 61.8, 2], [12.1, 62.5, 4], [12.6, 58.3, 2], [13.0, 57.4, 2], [13.8, 56.2, 6], [14.2, 47.5, 2], [14.7, 45.5, 4], [15.2, 37.7, 6], [15.4, 48.9, 2], [15.7, 29.5, 4], [16.0, 40.4, 2], [16.0, 48.4, 4], [16.5, 31.3, 2], [16.7, 38.1, 2], [16.9, 43.9, 4], [17.1, 35.8, 2], [17.6, 36.4, 2], [18.7, 38.0, 4], [19.4, 49.1, 4], [20.4, 54.6, 2], [21.2, 51.6, 2], [22.5, 48.1, 4], [26.5, 37.7, 4], [28.0, 40.4, 4], [29.4, 45.3, 4], [33.1, 82.8, 4], [38.0, 70.5, 8], [54.9, 50.5, 6], [86.3, 33.3, 2], [307.0, 435.9, 20], [559.6, 794.4, 12]], "BEB_cross_section_Å²": {"10 eV": 0.224, "12 eV": 0.818, "15 eV": 2.53, "20 eV": 8.34, "30 eV": 18.7, "50 eV": 28.7, "70 eV": 31.9, "100 eV": 32.3, "200 eV": 27.0, "500 eV": 16.5, "1000 eV": 10.2}, "its_peak": {"eV": 88, "Å²": 32.4}, "BEB_rate_coefficient_for_Maxwellian_electrons_m³_per_s": {"kT = 2 eV": {"value": 5.1e-16, "with_the_methods'_highest_and_lowest_ionisation_energies": [5.1e-16, 6e-16]}, "kT = 3 eV": {"value": 4.3e-15, "with_the_methods'_highest_and_lowest_ionisation_energies": [4.3e-15, 4.7e-15]}, "kT = 5 eV": {"value": 3.1e-14, "with_the_methods'_highest_and_lowest_ionisation_energies": [3.1e-14, 3.2e-14]}, "kT = 10 eV": {"value": 1.8e-13, "with_the_methods'_highest_and_lowest_ionisation_energies": [1.8e-13, 1.9e-13]}}, "on_G₀W₀'s_levels": {"G₀W₀_levels_[binding_eV,kinetic_eV,electrons,make-up]": [[9.0, 44.9, 4, "58% C 2p, 38% O 2p"], [10.0, 65.0, 2, "72% O 2p, 23% C 2p"], [10.3, 64.9, 4, "83% O 2p"], [11.0, 61.7, 2, "81% O 2p"], [11.3, 60.6, 2, "73% O 2p"], [11.8, 63.6, 2, "72% O 2p"], [12.2, 55.0, 4, "60% O 2p, 22% C 2p"], [12.7, 48.1, 2, "44% O 2p, 34% C 2p"], [13.0, 46.0, 2, "45% O 2p, 32% C 2p"], [13.0, 55.2, 2, "48% O 2p, 27% C 2p"], [13.4, 48.1, 2, "41% O 2p, 25% C 2p"], [13.9, 40.0, 6, "44% C 2p, 24% H 1s"], [14.0, 45.2, 2, "41% O 2p, 25% Mo 4d"], [14.3, 47.3, 2, "38% C 2p, 29% O 2p"], [14.5, 41.2, 2, "49% C 2p, 22% H 1s"], [14.6, 31.2, 4, "53% C 2p, 33% H 1s"], [14.9, 43.7, 4, "53% C 2p, 30% O 2p"], [15.2, 34.8, 2, "50% C 2p, 26% O 2p"], [15.3, 32.2, 4, "58% C 2p"], [15.7, 35.1, 2, "51% C 2p, 30% O 2p"], [16.5, 36.8, 4, "51% C 2p, 21% O 2p"], [17.0, 49.4, 4, "42% O 2p, 38% C 2p"], [17.8, 55.5, 2, "42% O 2p"], [18.5, 51.5, 2, "42% O 2p, 23% C 2p"], [19.7, 48.6, 4, "33% C 2p, 26% C 2s"], [22.9, 38.6, 4, "44% C 2s, 30% C 2p"], [24.2, 41.4, 4, "48% C 2s, 22% C 2p"], [25.0, 46.4, 4, "54% C 2s, 22% C 2p"], [27.2, 84.2, 4, "81% O 2s"], [31.8, 71.0, 8, "57% O 2s"], [48.3, 50.2, 6, "95% Mo 4p", "DFT's"], [75.3, 33.3, 2, "96% Mo 4s", "DFT's"], [280.8, 435.4, 20, "99% C 1s", "DFT's"], [523.2, 793.8, 12, "100% O 1s", "DFT's"]], "BEB_cross_section_Å²": {"10 eV": 0.266, "12 eV": 1.39, "15 eV": 4.52, "20 eV": 12.5, "30 eV": 24.7, "50 eV": 35.7, "70 eV": 38.7, "100 eV": 38.6, "200 eV": 31.8, "500 eV": 19.2, "1000 eV": 11.8}, "its_peak": {"eV": 82, "Å²": 39.1}, "BEB_rate_coefficient_for_Maxwellian_electrons_m³_per_s": {"kT = 2 eV": 8.3e-16, "kT = 3 eV": 6.8e-15, "kT = 5 eV": 4.6e-14, "kT = 10 eV": 2.5e-13}, "agreement": "Its first level, at 8.99 eV, is 2% above ωB97M-V's vertical ionisation energy. Its peak is 20% above that on Hartree–Fock's levels, and its rate at kT = 3 eV is 57% above theirs."}, "in_ωB97M-V": {"dipole_moment_D": 6.89, "mean_polarisability_Å³": 27.4}, "atoms_in_ωB97X-D3(BJ)_Å": "Mo 0.000 0.000 0.000; O 0.049 -1.318 -1.023; O -0.105 1.325 -1.010; C -0.577 2.399 3.810; C -0.932 1.505 2.648; O -0.042 1.339 1.778; C -2.224 0.916 2.580; C -2.655 0.152 1.507; C -4.061 -0.377 1.446; O -1.935 -0.169 0.484; H -0.378 3.411 3.425; H 0.356 2.034 4.265; H -1.370 2.446 4.568; H -2.931 1.119 3.384; H -4.024 -1.476 1.379; H -4.656 -0.078 2.318; H -4.541 -0.010 0.526; C 0.779 -2.400 3.771; C 1.072 -1.504 2.593; O 0.140 -1.345 1.767; C 2.354 -0.907 2.463; C 2.729 -0.144 1.368; C 4.126 0.395 1.238; O 1.959 0.169 0.380; H 0.569 -3.414 3.396; H 1.608 -2.442 4.489; H -0.133 -2.041 4.271; H 3.100 -1.103 3.232; H 4.765 0.101 2.081; H 4.564 0.029 0.297; H 4.079 1.493 1.172", "run_times": ["ωB97X-D3(BJ) relaxations of a neutral species, with its vibrations, and its single points in four functionals and with spin–orbit coupling, and its ions at that structure, its Hartree–Fock orbitals and its dipole in small fields, in PySCF (31 atoms): 4,289 s on 32 vCPUs (Intel Xeon).", "ωB97X-D3(BJ) single points of a neutral and its cation, with the neutral's Hartree–Fock orbitals and G0W0 levels, in PySCF (31 atoms): 2,194 s on 32 vCPUs (AMD EPYC)."]}